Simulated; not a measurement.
{"formula": "Lu5Ge3", "space_group": "P6_3/mcm", "property": "electric field gradients and quadrupole couplings", "method": {"name": "r²SCAN", "program": "dft", "known_error": "In our tests on 74 crystals, 83 quadrupole couplings of various elements lay typically 10% from the measured ones, and within 25% four times in five, though small ones can be far off."}, "notes": ["The gradients are for atoms at rest. Vzz is the tensor's principal value of largest size. A coupling is the size of eQVzz/h, for the isotope's tabulated quadrupole moment Q (Stone, IAEA, INDC(NDS)-0833, 2021). A site's number counts its element's sites in the structure's order.", "Spin–orbit coupling is left out, which can move the gradients at and beside Lu. In our tests it moved some heavy elements' by next to nothing, and Bi's in Bi₂Se₃ by over half."], "caution": "Some of these results are doubtful; see the notes after them.", "structure": {"cell": {"a": 8.242, "c": 6.189}, "sites": [["Lu", "4d", "1/3", "2/3", 0], ["Lu", "6g", 0.2412, 0, 0.25], ["Ge", "6g", 0.6065, 0, 0.25]], "relaxed_in": "r²SCAN", "starting_structure": "a calculated one from the Materials Project"}, "values": {"sites": {"Lu1": {"Vzz_1e21_V_per_m2": -0.41, "asymmetry": 0.0, "isotope": "175Lu", "quadrupole_coupling_size_MHz": 34.6, "highest_NQR_line_MHz": 7.42}, "Lu2": {"Vzz_1e21_V_per_m2": -12.8, "asymmetry": 0.67, "isotope": "175Lu", "quadrupole_coupling_size_MHz": 1076, "highest_NQR_line_MHz": 220}, "Ge": {"Vzz_1e21_V_per_m2": 7.16, "asymmetry": 0.18, "Vzz_axis": "along c", "isotope": "73Ge", "quadrupole_coupling_size_MHz": 33.9, "highest_NQR_line_MHz": 5.64}}}, "ground_state": {"method": "r²SCAN", "program": "dft", "energy_above_hull_meV_per_atom": 0, "magnetic_order": "none"}, "notes_on_the_results": {"notes": ["By Löwdin's projections, Ge's p orbital along the axis of Vzz holds 1.02 electrons, and the two across it 1.12 each on average. These counts move charge from anions to cations, so they compare only between sites with like neighbours, and to about 0.03 electron. In our tests an imbalance of under 0.2 electron followed the gradient poorly.", "At Lu1 and Lu2, a coarser mesh of k-points may change the gradient by up to a quarter, or by 0.04 × 10²¹ V/m² where it is small."]}, "run_times": {"this_property": ["r²SCAN single point with electric field gradients (16 atoms, 704 k-points): 26 s on 16 vCPUs (AMD EPYC).", "r²SCAN single point with electric field gradients (16 atoms, 288 k-points): 50 s on 4 vCPUs (AMD EPYC).", "r²SCAN single point (16 atoms, 288 k-points): 86 s on 4 vCPUs (AMD EPYC).", "Together these used 16 vCPU-minutes."]}}